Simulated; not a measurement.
{"material": "amorphous Y₂O₃", "defect": "N in place of O", "method": "These results are calculated by density functional theory, in the hybrid HSE06 unless a key names another functional. The film is modelled by 6 periodic cells, with no surface, which were chosen from 12 for a low energy and a wide gap. First the learned potential PET-MAD-S 1.6 quenched them from the melt at about 600 K/ps, with springs to keep hot anions from pairing. r²SCAN then aged each by keeping whichever of over 100 local disturbances lowered it, and r²SCAN+rVV10 relaxed it to zero stress. Plain r²SCAN then relaxed its atoms once more. Each site is a random O atom of a cell. The film only relaxes about the defect, and isn't melted or annealed with it, so an impurity that was there during growth may be bonded otherwise. Our plane-wave PAW DFT code relaxed each charge at fixed volume and spin, first in r²SCAN (500 eV) from distorted starts and from the neighbouring charges' structures, and then in HSE06 (450 eV) from the best of those, at the k-point (¼, ¼, ¼), with Γ too for the band edges. Spin–orbit coupling and zero-point motion are left out. Charged cells have Kumagai and Oba's correction, and vertical levels that of Gake et al., both in our own code, with the film's dielectric constants from perturbation theory in r²SCAN, at Γ in one to three of its cells.", "known_error": "In our tests, mostly on vacancies, H and main-group guests in oxides and nitrides, a site's thermodynamic level in HSE06 moved by 0.05 eV in VASP at the same structures (root mean square), by 0.2 in a cell four times as large, and by 0.2 with 60% more starts, which moved a mean of six sites by 0.1. Most hardly moved, and a few by 1 eV or more. Those starts moved HSE06's vertical levels by 0.4 eV, and formation energies in both HSE06 and r²SCAN by 0.2, apart from two sites in Si₃N₄. Where we compared them, HSE06's gaps of such cells lay from about 1.5 eV under measured ones (SiO₂ and AlN) to about 1 over (Nb₂O₅), so whether a level near an edge is in a real film's gap isn't settled.", "check_against_measurements": "In HSE06, eleven vertical levels in amorphous oxides were 0.9 eV from measured absorption, photoemission and detrapping energies (root mean square), which misses our bar of 0.6, though an absorption also has the attraction that these leave out. The error in a change was 1.2 eV, against 2.1 for predicting none. HSE06's thermodynamic levels in two silicate glasses failed against redox potentials in melts: under 80% of pairs were in order, and changes were worse than predicting none. A melt compensates each charge and these cells don't, and the errors follow the defect's charge, by about 1 eV for each unit.", "definitions": "A level is the Fermi level at which two relaxed charges are equal in energy, whatever barrier lies between them. A vertical level keeps the atoms of its first charge, and has no attraction between electron and hole. Each method's edges are its own highest filled and lowest empty levels of the same cell with nothing added. They can be tail states, and they and the film's own traps can lie on the miscoordinated atoms that a fast quench leaves. U is the level at which a charge gains an electron less that at which it loses one. It is given only at sites where every carrier is on or beside the defect, so its mean needn't be the difference of the mean levels. A carrier counts as spread if under about half of it lies in a sphere of 15 atoms' volume. So small a cell can't hold a shallow, hydrogen-like state. A state with no unpaired electron is spin-restricted. Each method has its own state of each charge, which is the lowest that it found, except that one with a spread carrier has to be 0.7 eV lower to count, and one with a carrier trapped elsewhere 0.5 eV. Charges that weren't tried can be lower, as the film itself can trap further carriers. A bond is any contact within 0.45 Å of the covalent radii's sum that no third atom bridges at over 80°. Formation energies have the Fermi level at the method's own valence edge, and exchange atoms with N₂ molecules and O₂ molecules. They leave out what the glass itself gained, where undoing the defect shows a gain. An atom's spin or share is that in its Voronoi cell.", "charges_tried": ["+1", "0", "−1"], "site": "4 of 6", "place_angstrom": [10.62, 0.36, 8.65], "bonds_of_the_O_that_was_there_in_r2scan": "Y at 2.17, Y at 2.21, Y at 2.28, Y at 2.32 Å", "the_host_cells_atoms_by_number_of_bonds_in_r2scan": {"O": {"3": 7, "4": 48, "5": 8}, "Y": {"5": 6, "6": 29, "7": 7}}, "structure_before_relaxing_made_from_the_r2scan_host": {"lattice_angstrom": [[11.594, -0.158, -0.03], [-0.158, 11.712, -0.091], [-0.03, -0.091, 11.628]], "positions_angstrom": {"O1": [4.39, 6.68, 3.9], "O2": [10.88, 5.79, 2.07], "O3": [1.93, 5.05, 7.48], "O4": [9.68, 0.1, 11.37], "O5": [0.72, 8.98, 9.62], "O6": [5.37, 1.79, 9.56], "O7": [0.29, 10.9, 3.52], "O8": [0.18, 8.76, 1.19], "O9": [7.73, 2.77, 11.01], "O10": [10.01, 2.57, 5.03], "O11": [1.14, 5.57, 4.32], "O12": [6.66, 1.87, 1.87], "O13": [0.48, 2.6, 2.66], "O14": [7.68, 0.02, 6.76], "O15": [8.54, 6.79, 9.41], "O16": [3.58, 3.66, 2.06], "O17": [2.38, 5.71, 10.26], "O18": [1.54, 11.53, 9.18], "O19": [6.56, 8.72, 9.88], "O20": [8.72, 8.84, 0.97], "O21": [1.76, 1.7, 5.58], "O22": [1.97, 10.77, 6.44], "O23": [4.76, 10.24, 6.23], "O24": [10.82, 11.15, 5.95], "O25": [6.28, 10.77, 0.53], "O26": [9.21, 3.2, 2.23], "O27": [9.63, 9.56, 9.36], "O28": [0.84, 0.33, 0.73], "O29": [6.23, 0.5, 4.26], "O30": [7.48, 0.05, 9.66], "O31": [5.68, 4.64, 11.5], "O32": [7.42, 6.74, 3.65], "O33": [5.56, 7.8, 0.81], "O34": [5.82, 6.02, 9.13], "O35": [4.19, 10.88, 9.27], "O36": [10.77, 8.25, 3.87], "O37": [3.43, 8.11, 9.63], "O38": [5.31, 9.52, 3.33], "O39": [3.22, 0.29, 3.03], "O40": [2.27, 8.83, 3.68], "O41": [8.28, 9.53, 3.79], "O42": [7.39, 3.72, 4.83], "O43": [11.19, 6.35, 10.61], "O44": [7.76, 6.03, 6.47], "O45": [10.81, 8.04, 6.69], "O46": [4.17, 4.03, 8.59], "O47": [10.67, 3.0, 10.52], "O48": [2.32, 2.97, 11.19], "O49": [9.75, 0.49, 2.88], "O50": [7.94, 8.93, 6.53], "O51": [10.19, 5.5, 5.2], "O52": [8.29, 3.45, 8.44], "O53": [8.42, 5.64, 0.22], "O54": [2.51, 6.45, 1.53], "O55": [10.79, 5.18, 8.13], "O56": [5.07, 7.06, 6.66], "O57": [4.27, 4.22, 5.29], "O58": [1.73, 2.42, 8.47], "O59": [4.15, 0.89, 0.37], "O60": [2.11, 7.94, 6.68], "O61": [3.02, 9.3, 0.65], "O62": [4.23, 1.31, 7.05], "Y63": [3.68, 6.21, 8.37], "Y64": [5.33, 0.02, 2.38], "Y65": [9.11, 1.6, 9.6], "Y66": [3.55, 0.23, 5.35], "Y67": [3.92, 8.02, 2.21], "Y68": [0.77, 7.26, 2.89], "Y69": [1.0, 4.16, 9.49], "Y70": [9.22, 10.59, 7.34], "Y71": [4.72, 9.48, 10.86], "Y72": [3.13, 3.23, 6.86], "Y73": [3.54, 4.79, 0.21], "Y74": [6.14, 3.82, 9.36], "Y75": [6.92, 7.51, 7.88], "Y76": [3.85, 8.34, 5.41], "Y77": [7.03, 8.42, 2.4], "Y78": [6.1, 5.54, 5.08], "Y79": [0.47, 6.19, 6.41], "Y80": [2.49, 9.68, 8.36], "Y81": [11.37, 10.82, 10.29], "Y82": [10.52, 1.73, 1.11], "Y83": [9.99, 10.01, 2.58], "Y84": [6.73, 6.69, 10.93], "Y85": [9.45, 4.77, 9.9], "Y86": [1.67, 7.62, 11.09], "Y87": [0.85, 0.73, 7.45], "Y88": [3.23, 1.34, 9.87], "Y89": [10.04, 7.06, 0.66], "Y90": [11.47, 1.03, 4.34], "Y91": [8.06, 10.09, 10.83], "Y92": [10.78, 4.19, 3.5], "Y93": [8.01, 1.88, 3.8], "Y94": [0.48, 9.55, 5.36], "Y95": [1.67, 10.49, 1.93], "Y96": [2.44, 1.93, 1.51], "Y97": [6.29, 1.05, 11.37], "Y98": [8.94, 4.13, 6.38], "Y99": [6.71, 10.37, 5.14], "Y100": [7.39, 3.91, 1.21], "Y101": [3.11, 4.91, 3.69], "Y102": [10.52, 7.62, 8.84], "Y103": [9.03, 7.47, 5.1], "Y104": [5.82, 0.15, 8.03], "N105": [10.62, 0.36, 8.65]}}, "gap_in_hse06_ev": 5.15, "gap_in_r2scan_ev": 4.18, "levels": [{"charges": "+1/0", "above_valence_edge_in_hse06_ev": 2.06, "below_conduction_edge_in_hse06_ev": 3.09, "above_valence_edge_in_r2scan_ev": 1.02}, {"charges": "0/−1", "above_valence_edge_in_hse06_ev": 1.88, "below_conduction_edge_in_hse06_ev": 3.27, "above_valence_edge_in_r2scan_ev": 1.18}, {"charges": "+1/−1", "above_valence_edge_in_hse06_ev": 1.97, "below_conduction_edge_in_hse06_ev": 3.18, "above_valence_edge_in_r2scan_ev": 1.1}], "vertical_levels": [{"from_charge": "0", "to_charge": "+1", "above_valence_edge_in_hse06_ev": 0.05, "below_conduction_edge_in_hse06_ev": 5.1}, {"from_charge": "0", "to_charge": "−1", "above_valence_edge_in_hse06_ev": 3.04, "below_conduction_edge_in_hse06_ev": 2.11}, {"from_charge": "−1", "to_charge": "0", "above_valence_edge_in_hse06_ev": 0.79, "below_conduction_edge_in_hse06_ev": 4.36}], "u_by_charge_in_hse06_ev": {"0": -0.18}, "states_in_hse06": [{"charge": "+1", "unpaired_electrons": 0, "carriers": "on or beside the defect", "lowest_of_the_charges_tried_at_fermi_levels": "below 1.97 eV", "formation_energy_in_hse06_ev": 3.85, "formation_energy_in_r2scan_ev": 4.81, "correction_included_in_hse06_ev": 0.05, "bonds_of_the_added_N": "O at 1.50, Y at 2.20, Y at 2.23, Y at 2.28 Å", "new_bonds_between_anions": ["O24–N105 at 1.50 Å"], "other_minima": [{"uncorrected_energy_over_this_in_hse06_ev": 0.28, "unpaired_electrons": 0}, {"uncorrected_energy_over_this_in_hse06_ev": 0.85, "unpaired_electrons": 2}], "unpaired_electrons_tried_in_either_method": [0, 2], "starts": {"HSE06": 3, "r²SCAN": 10}, "largest_force_ev_per_angstrom": 0.035, "relaxed_positions_of_atoms_that_moved_over_0.15_angstrom": {"O4": [9.82, 0.12, 11.26], "O7": [0.25, 10.9, 3.82], "O8": [0.1, 8.93, 1.2], "O10": [9.94, 2.62, 4.89], "O14": [7.35, -0.07, 6.76], "O18": [1.33, 11.52, 9.35], "O22": [1.69, 10.79, 6.58], "O23": [4.57, 10.22, 6.14], "O24": [10.36, 11.75, 6.42], "O28": [0.88, 0.3, 0.92], "O29": [6.49, 0.39, 4.07], "O46": [4.39, 4.12, 8.29], "O58": [1.9, 2.43, 8.58], "O62": [4.21, 1.27, 6.86], "Y66": [3.3, 0.14, 5.37], "Y70": [8.79, 10.66, 7.61], "Y81": [11.46, 10.56, 10.66], "Y87": [0.84, 0.85, 7.61], "Y88": [3.15, 1.25, 10.07], "Y94": [0.57, 9.33, 5.42], "Y95": [1.67, 10.47, 2.11], "Y104": [5.64, 0.18, 8.0], "N105": [10.22, 0.84, 7.73]}}, {"charge": "0", "unpaired_electrons": 1, "carriers": "on or beside the defect", "formation_energy_in_hse06_ev": 5.91, "formation_energy_in_r2scan_ev": 5.83, "bonds_of_the_added_N": "Y at 2.24, Y at 2.27, Y at 2.32, Y at 2.33 Å", "atoms_with_most_spin": [{"atom": "N105", "spin": 0.83}], "unpaired_electrons_tried_in_either_method": [1], "starts": {"HSE06": 1, "r²SCAN": 12}, "largest_force_ev_per_angstrom": 0.008}, {"charge": "−1", "unpaired_electrons": 0, "lowest_of_the_charges_tried_at_fermi_levels": "above 1.97 eV", "formation_energy_in_hse06_ev": 7.79, "formation_energy_in_r2scan_ev": 7.01, "correction_included_in_hse06_ev": 0.1, "bonds_of_the_added_N": "Y at 2.15, Y at 2.18, Y at 2.23, Y at 2.24 Å", "unpaired_electrons_tried_in_either_method": [0], "starts": {"HSE06": 1, "r²SCAN": 8}, "largest_force_ev_per_angstrom": 0.018, "relaxed_positions_of_atoms_that_moved_over_0.15_angstrom": {"O29": [6.41, 0.44, 4.16], "O46": [4.37, 4.13, 8.28], "O58": [1.88, 2.37, 8.49], "O60": [2.24, 7.8, 6.8], "O62": [4.33, 1.28, 6.86], "Y88": [3.18, 1.23, 9.98]}}]}